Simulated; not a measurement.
{"material": "amorphous SiO₂/largely crystalline HfO₂ with an oxide layer of 75% Ta and 25% Sr", "family": "dipole layers between amorphous silica and largely crystalline hafnia", "design": {"dopant": "Ta", "codopant": "Sr", "share": 25}, "added_cations_1e14_per_cm2": {"Sr": 1.81, "Ta": 5.44}, "method": "Learned potentials made this structure. NEP89 quenched the two films, and PET-MAD relaxed them, and then, with every mass set to 25 u, melted the middle of the stack at 5000 K, held it at 3200 K for 4.5 ps, cooled it to 1400 K in 9 ps and then to 100 K, and relaxed it. r²SCAN at 500 eV (PAW, Γ point, dipole correction) then relaxed it for up to 12 steps, towards 0.12 eV/Å. Atoms tagged 0 stayed where the potentials put them, and those tagged 2 moved as one body. The undoped stacks' and crystalline oxides' values were calculated beforehand in the DFT code, with the same PAW files. A threshold shift is the vacuum step of a blank, which is the same stack with a layer of HfO₂, less this stack's.", "check_against_measurements": "This method missed its check: for six elements, differences between mean shifts were 0.32 V off, where 0.25 was allowed and predicting no change gives 0.44. That supports a large change's direction, and not its size. The other quantities are unchecked. Measured with Sr alone, in other stacks: the most negative of five caps of unknown dose (Kirsch et al., Applied Physics Letters, 2008), whose shifts were 0.25 to 0.6 V in size (Sivasubramani et al., VLSI Symposium 2007).", "limits": "There is no silicon channel, gate metal or fixed charge, and the layer was put at the interface by hand. The potentials have no explicit long-range electrostatics. PET-MAD's energies favour large dipoles more than r²SCAN's do, so it probably exaggerates differences between layers. The slab's free faces can set its gap. The melt's height is fixed by an assumed volume for each oxide, which the added thickness mostly repeats.", "note": "This is one small glass. Its step scatters from glass to glass by 0.6 to 1.2 V, depending on the layer, so only the mean of many is a prediction. A state's shares are as the DFT code divides it among the atoms, and another division would give other shares.", "zero_of_the_shifts": "The blank only adds HfO₂ to HfO₂, which should shift nothing, yet its vacuum step lies 0.26 ± 0.05 V from that of the stack with no layer, for an unknown cause. So the zero of these shifts is unsure by about that much, and those from the blank were mostly more negative than the measured ones.", "threshold_shift_of_all_cells_V": {"mean": -0.465, "standard_error": 0.065, "cells": 127, "mean_from_the_stack_with_no_layer": -0.205}, "r2SCAN": {"vacuum_step_hafnia_less_silica_eV": -1.592, "slab_gap_eV": 2.899, "highest_filled_state_shares": {"Si": 0.04, "O": 0.94, "Hf": 0.0, "Ta": 0.0, "Sr": 0.02}, "lowest_empty_state_shares": {"Si": 0.0, "O": 0.35, "Hf": 0.07, "Ta": 0.58, "Sr": 0.0}, "threshold_shift_V": 0.196, "largest_force_left_eV_per_angstrom": 0.088, "dopants": {"Sr": {"effective_coordination_number": 4.33, "oxygen_bond_angstrom": 2.444, "share_of_its_oxygens_on_Si": 0.91, "share_of_its_oxygens_on_Hf": 0.27}, "Ta": {"effective_coordination_number": 5.04, "oxygen_bond_angstrom": 1.942, "share_of_its_oxygens_on_Si": 0.16, "share_of_its_oxygens_on_Hf": 0.6}}, "Si_O_Si_bridges": 43, "oxygens_on_one_Si": 10, "O_O_bonds": 0}, "structure_from_the_learned_potentials": {"cell_angstrom": [10.5, 10.5, 29.0], "elements": "Si O O Si O O O O O O O O O O Si O O O O Si O Si O Si O O O Si O O Si O Si Si O O O O O Si O O Si Si Si Si Si O O O O O O Si Si O O O Si Si Si Si O O O O O O Si Si O O O O Hf O O Hf Hf O O Hf O O O O O Hf Hf O O Hf Hf O O Hf O O O O O Hf O O O Hf Hf Hf O O Hf O O O Hf O O O O O O O O Hf O Hf Hf Hf Hf O O O O O O O O Hf Hf Hf Hf O O O Ta O Ta O Ta O O O O O Sr O Sr O O Ta O Ta O O O O O O Ta", "tags": "1001111100110100100000001010110110011001000101000001100100111100111110012212212222211111122211212111212122211212122211221122112121112212122211111111111111111111111111111", "positions_angstrom": [[5.771, 4.309, 9.287], [6.033, 1.217, 6.113], [3.886, 8.082, 8.429], [2.038, 5.067, 12.453], [7.956, 1.635, 12.94], [2.469, 6.356, 11.588], [10.274, 1.794, 12.132], [6.656, 2.951, 8.927], [4.447, 2.524, 7.84], [1.002, 2.716, 5.076], [10.13, 5.244, 9.756], [8.191, 1.126, 10.307], [8.086, 0.843, 7.799], [1.708, 7.984, 9.698], [3.244, 1.565, 8.369], [6.092, 9.52, 7.645], [2.708, 5.179, 13.94], [9.304, 9.105, 7.848], [6.905, 5.936, 5.842], [1.547, 9.244, 5.68], [5.449, 5.414, 8.092], [9.769, 4.477, 8.309], [0.288, 3.91, 7.209], [2.596, 6.413, 5.803], [5.786, 9.539, 12.828], [10.462, 9.365, 5.401], [9.225, 9.87, 11.799], [6.982, 0.121, 6.815], [4.417, 1.838, 11.769], [4.437, 3.959, 10.1], [2.14, 1.703, 5.691], [9.771, 7.416, 11.258], [6.753, 5.68, 11.769], [4.805, 9.402, 8.616], [7.857, 9.764, 5.747], [9.185, 3.068, 8.84], [3.728, 8.52, 11.521], [8.753, 5.523, 7.619], [1.642, 5.239, 5.205], [3.564, 2.832, 10.926], [5.622, 3.816, 5.94], [9.032, 7.354, 5.784], [8.516, 5.862, 6.055], [5.802, 9.395, 14.467], [4.952, 2.414, 6.289], [10.136, 8.618, 12.323], [9.152, 8.893, 6.213], [4.192, 6.049, 5.784], [2.104, 0.169, 5.139], [2.278, 7.878, 5.098], [9.487, 4.816, 5.194], [2.713, 2.005, 9.793], [1.239, 8.736, 12.183], [5.515, 5.344, 6.456], [2.284, 7.912, 8.18], [5.603, 9.342, 10.085], [2.138, 6.531, 7.358], [2.01, 1.713, 7.327], [8.904, 1.038, 11.785], [2.277, 7.904, 11.23], [9.809, 5.741, 11.289], [7.989, 2.026, 8.949], [3.814, 0.082, 8.207], [1.738, 9.137, 7.284], [0.393, 5.159, 12.366], [6.048, 0.359, 15.154], [6.718, 5.214, 10.212], [2.479, 3.698, 11.777], [5.324, 8.629, 11.568], [0.465, 4.179, 5.619], [3.65, 2.209, 5.342], [6.298, 7.313, 11.615], [7.214, 10.042, 23.857], [1.966, 3.03, 23.875], [8.156, 7.974, 19.925], [1.966, 10.035, 23.863], [4.409, 6.527, 23.924], [1.806, 8.259, 19.702], [5.838, 3.031, 22.383], [9.653, 3.034, 23.921], [7.213, 3.038, 23.851], [0.593, 10.036, 22.391], [9.655, 6.538, 23.914], [10.388, 6.937, 16.145], [4.464, 8.667, 14.956], [0.997, 2.103, 14.813], [2.598, 10.408, 15.654], [9.768, 2.464, 14.011], [7.246, 4.833, 19.863], [1.966, 6.538, 23.873], [4.409, 3.025, 23.919], [0.595, 3.037, 22.4], [1.984, 4.726, 19.665], [1.35, 4.435, 16.057], [9.978, 4.785, 22.105], [5.018, 8.469, 19.447], [2.002, 8.283, 21.911], [6.138, 4.608, 18.104], [10.052, 8.266, 19.018], [4.495, 9.076, 17.616], [7.25, 8.285, 21.906], [7.326, 1.294, 16.366], [9.976, 8.287, 22.099], [9.219, 9.405, 16.739], [2.005, 4.788, 21.918], [8.508, 8.286, 23.488], [3.258, 1.278, 23.496], [7.231, 1.212, 19.753], [1.05, 6.437, 20.301], [7.252, 4.793, 21.902], [2.344, 1.101, 19.772], [4.409, 10.028, 23.921], [5.921, 3.011, 20.235], [9.655, 10.036, 23.914], [8.505, 1.286, 23.485], [7.249, 1.286, 21.899], [2.831, 6.87, 16.248], [6.102, 6.588, 20.318], [9.977, 1.289, 22.101], [4.722, 1.279, 22.1], [8.654, 10.097, 19.846], [6.815, 3.109, 15.659], [4.727, 4.782, 22.108], [3.258, 8.277, 23.497], [3.274, 3.024, 20.079], [4.583, 3.06, 18.567], [8.505, 4.785, 23.488], [9.902, 2.907, 18.685], [5.839, 10.031, 22.389], [0.769, 3.014, 20.216], [8.694, 4.089, 17.376], [8.706, 1.19, 18.092], [2.002, 1.29, 21.911], [4.725, 8.279, 22.106], [6.874, 8.276, 18.551], [7.215, 6.537, 23.867], [0.764, 10.222, 20.149], [0.596, 6.536, 22.396], [5.844, 6.532, 22.394], [3.261, 4.779, 23.501], [2.231, 1.706, 16.249], [1.624, 9.077, 17.778], [3.303, 9.832, 19.96], [3.435, 7.196, 19.408], [10.054, 10.078, 18.459], [8.383, 5.49, 11.996], [3.164, 5.015, 15.799], [5.162, 5.376, 15.733], [10.131, 5.101, 16.406], [5.977, 4.867, 12.851], [5.979, 10.139, 20.301], [3.277, 4.592, 18.001], [8.989, 1.346, 15.407], [7.995, 6.302, 16.042], [5.696, 2.565, 13.468], [0.776, 1.307, 18.063], [8.141, 8.838, 9.677], [6.162, 1.654, 18.061], [8.425, 3.029, 19.965], [6.802, 4.841, 16.361], [3.379, 1.52, 18.051], [8.866, 8.031, 15.533], [9.502, 4.315, 14.829], [0.443, 4.62, 18.279], [3.664, 3.076, 15.802], [9.715, 8.31, 13.865], [8.693, 6.073, 19.683], [7.158, 8.566, 14.905], [3.15, 8.763, 16.443]]}, "structure_after_r2SCAN": {"cell_angstrom": [10.5, 10.5, 29.0], "elements": "Si O O Si O O O O O O O O O O Si O O O O Si O Si O Si O O O Si O O Si O Si Si O O O O O Si O O Si Si Si Si Si O O O O O O Si Si O O O Si Si Si Si O O O O O O Si Si O O O O Hf O O Hf Hf O O Hf O O O O O Hf Hf O O Hf Hf O O Hf O O O O O Hf O O O Hf Hf Hf O O Hf O O O Hf O O O O O O O O Hf O Hf Hf Hf Hf O O O O O O O O Hf Hf Hf Hf O O O Ta O Ta O Ta O O O O O Sr O Sr O O Ta O Ta O O O O O O Ta", "tags": "1001111100110100100000001010110110011001000101000001100100111100111110012212212222211111122211212111212122211212122211221122112121112212122211111111111111111111111111111", "positions_angstrom": [[5.74, 4.308, 9.289], [6.033, 1.217, 6.113], [3.886, 8.082, 8.429], [2.072, 5.034, 12.413], [8.154, 1.493, 12.94], [2.562, 6.26, 11.487], [10.294, 2.026, 11.853], [6.634, 2.957, 8.926], [4.447, 2.524, 7.84], [1.002, 2.716, 5.076], [10.182, 5.254, 9.714], [8.143, 1.134, 10.292], [8.086, 0.843, 7.799], [1.722, 7.97, 9.703], [3.244, 1.565, 8.369], [6.092, 9.52, 7.645], [2.633, 5.218, 13.923], [9.304, 9.105, 7.848], [6.905, 5.936, 5.842], [1.547, 9.244, 5.68], [5.449, 5.414, 8.092], [9.769, 4.477, 8.309], [0.288, 3.91, 7.209], [2.596, 6.413, 5.803], [5.796, 9.597, 12.748], [10.462, 9.365, 5.401], [9.475, 9.941, 11.633], [6.982, 0.121, 6.815], [4.502, 1.78, 11.597], [4.384, 3.975, 10.071], [2.14, 1.703, 5.691], [9.803, 7.431, 11.19], [6.804, 5.694, 11.795], [4.805, 9.402, 8.616], [7.857, 9.764, 5.747], [9.164, 3.081, 8.844], [3.771, 8.461, 11.508], [8.753, 5.523, 7.619], [1.642, 5.239, 5.205], [3.563, 2.806, 10.888], [5.622, 3.816, 5.94], [9.032, 7.354, 5.784], [8.516, 5.862, 6.055], [5.771, 9.455, 14.386], [4.952, 2.414, 6.289], [10.213, 8.623, 12.24], [9.152, 8.893, 6.213], [4.192, 6.049, 5.784], [2.104, 0.169, 5.139], [2.278, 7.878, 5.098], [9.487, 4.816, 5.194], [2.669, 2.013, 9.775], [1.321, 8.597, 12.225], [5.515, 5.344, 6.456], [2.284, 7.912, 8.18], [5.616, 9.328, 10.064], [2.138, 6.531, 7.358], [2.01, 1.713, 7.327], [9.039, 1.068, 11.664], [2.339, 7.82, 11.207], [9.853, 5.76, 11.228], [7.971, 2.037, 8.934], [3.814, 0.082, 8.207], [1.738, 9.137, 7.284], [0.437, 5.16, 12.283], [6.166, 0.409, 15.015], [6.666, 5.174, 10.268], [2.546, 3.625, 11.852], [5.355, 8.619, 11.542], [0.465, 4.179, 5.619], [3.65, 2.209, 5.342], [6.35, 7.321, 11.621], [6.982, 10.131, 23.668], [1.734, 3.12, 23.686], [7.958, 8.071, 19.744], [1.734, 10.124, 23.674], [4.178, 6.617, 23.735], [1.588, 8.349, 19.528], [5.606, 3.12, 22.194], [9.422, 3.124, 23.732], [6.982, 3.127, 23.662], [0.361, 10.125, 22.202], [9.423, 6.627, 23.726], [10.285, 7.016, 16.049], [4.359, 8.861, 14.857], [1.164, 2.234, 14.422], [2.423, 10.576, 15.535], [9.886, 2.61, 13.815], [6.984, 4.928, 19.668], [1.734, 6.627, 23.684], [4.178, 3.115, 23.73], [0.364, 3.126, 22.211], [1.819, 4.864, 19.514], [1.268, 4.356, 16.001], [9.747, 4.874, 21.916], [4.8, 8.546, 19.298], [1.77, 8.372, 21.722], [6.022, 4.654, 17.841], [9.838, 8.359, 18.816], [4.284, 9.208, 17.493], [7.018, 8.374, 21.717], [7.374, 1.462, 16.202], [9.745, 8.376, 21.91], [9.043, 9.555, 16.538], [1.773, 4.877, 21.729], [8.276, 8.375, 23.299], [3.026, 1.367, 23.307], [7.021, 1.313, 19.56], [0.809, 6.544, 20.136], [7.02, 4.882, 21.713], [2.161, 1.198, 19.593], [4.177, 10.117, 23.732], [5.689, 3.086, 20.017], [9.423, 10.125, 23.725], [8.273, 1.375, 23.296], [7.017, 1.375, 21.71], [2.65, 7.007, 16.099], [5.829, 6.654, 20.129], [9.746, 1.378, 21.912], [4.49, 1.368, 21.911], [8.448, 10.18, 19.673], [6.711, 3.2, 15.42], [4.496, 4.871, 21.919], [3.026, 8.367, 23.308], [3.061, 3.122, 19.813], [4.384, 3.116, 18.262], [8.274, 4.874, 23.299], [9.731, 3.03, 18.536], [5.608, 10.121, 22.2], [0.564, 3.116, 20.064], [8.599, 4.137, 17.119], [8.576, 1.282, 17.969], [1.77, 1.38, 21.722], [4.494, 8.368, 21.917], [6.661, 8.357, 18.39], [6.983, 6.626, 23.678], [0.547, 10.334, 19.964], [0.364, 6.625, 22.207], [5.612, 6.621, 22.205], [3.029, 4.868, 23.312], [2.063, 1.892, 16.121], [1.423, 9.199, 17.609], [3.078, 9.898, 19.828], [3.197, 7.271, 19.241], [9.877, 10.178, 18.29], [8.436, 5.498, 11.928], [3.055, 5.161, 15.801], [4.996, 5.548, 15.581], [10.041, 5.154, 16.238], [6.127, 4.892, 12.962], [5.762, 10.239, 20.109], [3.153, 4.82, 17.889], [9.128, 1.74, 15.418], [7.934, 6.332, 15.868], [5.908, 2.456, 13.198], [0.629, 1.445, 17.874], [8.147, 8.883, 9.667], [6.064, 1.774, 17.815], [8.2, 3.148, 19.749], [6.651, 4.934, 16.091], [3.245, 1.501, 17.907], [8.783, 8.095, 15.396], [9.545, 4.457, 14.584], [0.288, 4.742, 18.153], [3.658, 3.188, 15.994], [9.65, 8.397, 13.745], [8.438, 6.157, 19.485], [7.038, 8.499, 14.785], [2.975, 8.928, 16.286]]}, "run_times": ["melt and quench of 2 cells with the learned potential PET-MAD, 64 runs (169 atoms): 2,132 to 3,980 s each on 4 vCPUs (AMD EPYC, Intel Xeon).", "r²SCAN relaxation, 128 runs (169 atoms): 130 to 752 s each on 16 vCPUs (AMD EPYC, Intel Xeon).", "HSE06 single point, 4 runs (169 atoms): 419 to 652 s each on 16 vCPUs (AMD EPYC)."]}